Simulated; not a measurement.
{"formula": "BaSrVF6", "space_group": "P-31c", "property": "band gap and magnetic moments under pressure", "method": {"name": "r²SCAN+U (U = 1 eV on V), from cells of slightly less and more volume with the shape and atoms relaxed, at 0 K", "program": "dft", "known_error": "In our tests of r²SCAN on nine mostly stiff crystals without moments, the gap's dE/d ln V was on average 1.0 eV from the measured one and its dE/dP 7 meV per GPa, though a soft crystal's error per GPa can be many times that, and those tests say nothing of a magnet's slopes."}, "notes": ["The remaining notes are on the crystal's structure and ground state.", "In our tests on five chlorides and bromides, the gap in r²SCAN with a U was up to 1.5 eV too narrow. We have tested no fluoride, whose gap may be several eV too narrow.", "r²SCAN+U can choose the wrong magnetic order, or give one to a crystal that really has none."], "caution": "Some of these results are doubtful; see the notes after them.", "structure": {"cell": {"a": 5.943, "c": 10.785}, "sites": [["Ba", "2b", 0, 0, 0], ["Sr", "2c", "1/3", "2/3", 0.25], ["V", "2d", "2/3", "1/3", 0.25], ["F", "12i", 0.0394, 0.3748, 0.6416]], "relaxed_in": "r²SCAN+U (U = 1 eV on V)", "starting_structure": "a calculated one from the Alexandria database"}, "values": {"gap_slope_with_pressure_meV_per_GPa": 1.9, "gap_slope_with_log_volume_eV": -0.09, "least_direct_gap_slope_with_log_volume_eV": -0.2, "log_moment_slope_with_log_volume": 0.01, "hydrostatic_bulk_modulus_GPa": 49.0}, "ground_state": {"method": "r²SCAN+U", "program": "dft", "energy_above_hull_meV_per_atom": 101, "band_gap_eV": 2.08, "magnetic_order": "ferromagnetic", "kind_of_order_is_decided_in_this_method": false}, "notes_on_the_results": {"notes": ["With 2% less and more volume (steps of 0.02 in ln V), and the shape and atoms relaxed, in the same magnetic order, the pressure changes by +0.98 and −0.98 GPa, which is a bulk modulus of 49.0 GPa. Each 1% of volume changes a by 0.05% and c by 0.90%.", "The r²SCAN+U gap changes by 0 meV when squeezed and by −4 meV when stretched, so dE/d ln V is −0.09 eV and dE/dP is 1.9 meV per GPa. The two sides differ, so that slope is rough.", "The least direct gap changes by +2 meV when squeezed and by −7 meV when stretched, so its dE/d ln V is −0.20 eV and its dE/dP is 4.1 meV per GPa. The two sides differ, so that slope is rough.", "The integral of the spin density's size, which is 0.34 μB per atom, changes by −0.02% when squeezed and by +0.02% when stretched, so d ln m/d ln V is 0.01. The net moment doesn't change.", "A slope of under 1 eV in the volume is within the method's error, so even its sign is unsure.", "The remaining notes are on the crystal's structure and ground state.", "The magnetic order is undecided, since the lowest states are too close to rank with confidence.", "The gap depends on the order: in r²SCAN+U and on the same k-points, another state, with opposed spins and no net moment, has a gap that is 0.09 eV wider."]}, "run_times": {"this_property": ["r²SCAN+U relaxation in a fixed cell, 7 runs (18 atoms, 150 k-points, spin-polarised): from 13 s (1 step) to 26 s (4 steps) on 16 vCPUs (AMD EPYC), summing to 2.1 min.", "r²SCAN+U single point with band energies, 3 runs (18 atoms, 150 k-points, bands at 30 k-points, spin-polarised): 12 to 15 s each on 16 vCPUs (AMD EPYC), summing to 41 s.", "Together these used 45 vCPU-minutes."]}}